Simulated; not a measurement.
{"formula": "BaZn2As2", "space_group": "Pnma", "property": "relaxed structure and ground state", "method": {"name": "vdW-DF3-opt2", "program": "VASP 6.6.1", "in_general": "The crystal is relaxed with density functional theory in VASP, a plane-wave PAW code, using vdW-DF3-opt2, a nonlocal van der Waals functional, with spin. DFT starts from a learned potential's guess (PET-MAD or PET-OMat) where that lies near the starting structure, and from the starting structure too where the guess goes far. A few collinear magnetic orders are tried wherever a moment survives, and the relaxation keeps the starting symmetry unless such an order lowers it. All this is at 0 K, for perfectly ordered crystals, without zero-point energy, spin–orbit coupling or a Hubbard U. VASP gives the energies, forces and stresses, and our own optimiser moves the atoms and the cell, with the stress corrected for the finite cutoff."}, "structure": {"cell": {"a": 9.967, "b": 4.247, "c": 10.875}, "sites": [["Ba", "4c", 0.2469, 0.25, 0.326], ["Zn", "4c", 0.0502, 0.25, 0.6185], ["Zn", "4c", 0.0987, 0.25, 0.0497], ["As", "4c", 0.3507, 0.25, 0.0387], ["As", "4c", 0.4775, 0.25, 0.6603]], "relaxed_in": "vdW-DF3-opt2", "starting_structure": "a measured one from the Crystallography Open Database", "before_relaxation": {"space_group": "Pnma", "cell": {"a": 10.01, "b": 4.246, "c": 10.91}, "sites": [["Ba", "4c", 0.2465, 0.25, 0.3248], ["Zn", "4c", 0.0498, 0.25, 0.6154], ["Zn", "4c", 0.0964, 0.25, 0.05], ["As", "4c", 0.348, 0.25, 0.0386], ["As", "4c", 0.4792, 0.25, 0.6618]]}}, "values": {"volume_Å3_per_atom": 23.02, "density_g_per_cm3": 6.03, "formation_energy_eV_per_atom": -0.724, "band_gap_eV": 0.23, "least_direct_gap_eV": 0.23, "magnetic_order": "none"}, "measured": ["Measured at an unlisted temperature: a = 10.010 Å, b = 4.246 Å and c = 10.910 Å (Zeitschrift für Naturforschung B 33, 151, 1978; COD 7221354). The relaxed volume is 0.7% smaller. In the measured cell, the relaxed fractional coordinates put every atom within 0.04 Å of its measured place."], "notes_on_the_results": {"notes": ["Relaxed BaZn₂As₂: space group Pnma, 20 atoms in the primitive cell, 23.02 Å³ per atom, 6.03 g/cm³", "Neighbours: Ba has 7 As (3 at 3.29, 2 at 3.48 and 2 at 3.57 Å) and 3 Zn (1 at 3.35 and 2 at 3.58 Å) [2 more As at 4.21 to 4.30 Å]. Zn1 has 4 As (2 at 2.50, 1 at 2.51 and 1 at 2.62 Å) [ZnAs₄, with angles of 94, 114, 116 and 117°]. Zn2 has 4 As (1 at 2.51, 2 at 2.56 and 1 at 2.58 Å) and 2 Zn at 3.09 Å [ZnAs₄ tetrahedron, angles 106 to 115°]. As1 has 4 Zn (2 at 2.50, 1 at 2.51 and 1 at 2.62 Å) and 3 Ba at 3.29 Å. As2 has 4 Zn (1 at 2.51, 2 at 2.56 and 1 at 2.58 Å) and 4 Ba (2 at 3.48 and 2 at 3.57 Å).", "Formation energy: −0.724 eV per atom, from bcc Ba (space group Im-3m), hcp Zn (space group P6_3/mmc) and grey As (space group R-3m).", "Magnetism: no moments survive from a start with parallel spins.", "Band gap (vdW-DF3-opt2): 0.23 eV, direct, at Γ."]}, "run_times": {"this_calculation": ["VASP, vdW-DF3-opt2 single point, 3 runs (20 atoms): from 92 s (12 k-points, spin-polarised, light settings) to 3.8 min (48 k-points) on 32 vCPUs, summing to 7.5 min.", "The learned potential PET-OMat, finite-difference Hessian to precondition DFT's relaxation (20 atoms): 8 s on 4 vCPUs (Intel Xeon).", "VASP, vdW-DF3-opt2 relaxation (20 atoms, 24 k-points, 4 steps): 3.6 min on 32 vCPUs (AMD EPYC).", "VASP, vdW-DF3-opt2 single point with band energies (20 atoms, 40 k-points, bands at 105 k-points): 8.3 min on 32 vCPUs (Intel Xeon).", "Together these used 10 vCPU-hours."]}}